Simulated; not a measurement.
{"film": "amorphous In₂O₃", "defect": "one added H", "method": "Plane-wave PAW DFT in VASP 6.6.1, with the potentials In_d, Ga_d_GW, Zn, O and H, at 450 eV, in a periodic amorphous cell of about 72 metal atoms, made self-consistent at the one k-point (¼, ¼, ¼). Each run begins with a rough one in PBEsol, which in a charged cell gives a BRMIX warning, as it starts from neutral atoms. Every run is a single point at a structure that r²SCAN relaxed in our DFT code, in a cell that a learned potential had quenched. A defect's structure is a minimum from a search about one site. It needn't be the lowest there, nor its charge the stable one. The cell has one defect for about 100 O, and a uniform background cancels any charge. Its O are matched to the perfect film's by the least movement, which also names any vacant site, and a distance from the defect is from the nearest of that site and its H. r²SCAN and LAK are meta-GGAs, and HSE06 is a screened hybrid. A quadrupole coupling, as NMR sees it, is C_Q = eQV_zz/h, where V_zz is the largest principal value in size of the electric field gradient at the nucleus, with the atoms at rest and no spin. η is that tensor's asymmetry, from 0 to 1, and near 1 the sign of C_Q means little. Q is 2.85783 for ²H, −25.58 for ¹⁷O, 772 for ¹¹⁵In, 107 for ⁷¹Ga and 122 for ⁶⁷Zn, in mb (Pyykkö, Mol. Phys. 116, 1328, 2018), the last good to 8%. The cores are frozen, so their polarisation is left out. The atoms described are any H, any hydroxyl's O, the nearest metal to any H on metal and, where electrons are trapped, the nearby metal or pair of metals whose spheres gain most s electrons in r²SCAN. Beside an H, those must also match the metals that hold the electrons in our DFT code. If that leaves no O or no metal, the most changed one is added, which is that within 4 Å whose 1s level the defect moves most, up or down. In, Ga and Zn count as bonded to O within 2.65, 2.35 and 2.5 Å, and to H within 2.45, 2.2 and 2.25, and H to O within 1.3.", "film's_making": "The film is modelled by 7 cubic, periodic and stoichiometric cells of 180 atoms, with no surface and no hydrogen of their own. A learned potential cooled each from a melt, at 30 K/ps from 1,900 to 700 K, at no pressure. Most compositions were cooled more slowly, but those like this one then tend to crystallise. 5 more of this film's cells were dropped for beginning to crystallise. r²SCAN relaxed the cells to zero pressure, though a cube keeps a shear stress of about 1 GPa, and aged them: it put a vacancy (neutral, and +2) or a proton at each O, or a hydride beside each metal atom, relaxed, undid that and relaxed again, and kept any form that was over 0.04 eV lower with no O–O or metal–metal bond. A wider search can still find lower ones. A sputtered or ALD film isn't made so, and its structure may differ.", "known_errors": "Against PySCF's r²SCAN with all electrons in 11 small molecules, the gradients at In, Ga and Zn were on average 10 to 12% too small with the usual potentials, and 2 to 4% with semicore ones, which free the next s and p shells. With either they were about 4% too small at O, and 3% too large at H. In four cells of amorphous InGaZnO₄, semicore potentials raised In's by 10%, Ga's by 9% and Zn's by 4%. No value here is corrected for that. In five defects' cells with the usual potentials, a cutoff of 600 eV or four k-points moved an element's in r²SCAN by under 1% on average. No larger cell was tried, and no second code has repeated a film.", "lab_check": "Against seven measured couplings of Zn, Ga and O in crystalline oxides and hydroxides, r²SCAN's median miss was 20%, which misses our bar of 15%, LAK's 20% and HSE06's 18%. r²SCAN's were 20 to 26% too small at three Ga, 43% at the one Zn, and up to 17% too large at three O. With semicore potentials, which we tried afterwards, its median miss was 18%. We found none at In or H, or in a film.", "series": "Quadrupole couplings: added H atoms in amorphous In₂O₃", "cell": {"name": "cell 4, site 104", "atoms_with_no_defect": "In72 O108", "side_Å": 13.44, "film's_density_g/cm³": 6.77}, "charge": "−1", "hydrogen_is": "a hydroxyl", "atoms_within_4_Å_of_the_defect_or_described_below,_by_their_numbers_in_this_cell,_xyz_in_Å": "H 180: 0.00 0.00 0.00; O 147: 0.90 -0.32 0.26; O 159: -1.54 0.53 -0.72; In 25: 1.12 -1.36 2.27; In 63: 2.14 -1.64 -1.05; In 53: 2.62 1.12 0.58; In 10: -2.43 -1.39 -0.95; In 34: -0.75 1.65 -2.39; O 104: -0.42 -0.10 2.98; O 88: -2.29 -1.77 1.21; In 66: -2.35 2.12 0.41; O 139: -0.83 3.15 -0.79; O 163: 1.62 2.59 1.66; O 119: 2.25 2.48 -1.15; O 86: 3.44 -0.02 -1.02; O 173: 1.80 -0.91 -3.06; In 48: 0.32 1.89 3.13; O 90: 2.58 -2.48 0.91; O 145: -1.46 2.58 2.24; O 76: -1.52 -0.04 -3.47; O 103: 2.95 -0.22 2.39; O 82: 0.14 -3.18 2.08; O 112: 1.14 -3.43 -1.38; In 42: -2.60 -0.50 2.85", "about_this_form": ["In r²SCAN this form's highest filled level lies over the conduction edge or within 0.3 eV of it, so in a larger cell the band may take its electrons.", "Its H is bonded as at charge +1, and metals nearby trap the two further electrons. Except in Ga-rich films with no In, such forms nearly always lie over their site's form at +1 in HSE06, even with the Fermi level at the conduction edge.", "The film doesn't go back once this defect is undone, so its changes include a lasting rearrangement."], "nuclei": [{"nucleus": "²H of atom 180", "is": "a hydroxyl's H", "neighbours_(and_how_many_O_each_metal_has)": "nearest O at 0.996 and 1.78 Å; its O has In at 2.24 Å (6 O), In at 2.26 Å (6 O), In at 2.27 Å (6 O)", "C_Q_MHz": {"r²SCAN": 0.206, "LAK": 0.205, "HSE06": 0.207}, "η": {"r²SCAN": 0.01, "LAK": 0.01, "HSE06": 0.01}}, {"nucleus": "¹⁷O of atom 147", "is": "a hydroxyl's O", "neighbours_(and_how_many_O_each_metal_has)": "In at 2.24 Å (6 O), In at 2.26 Å (6 O), In at 2.27 Å (6 O); H at 0.996 Å", "from_the_defect_Å": 1.0, "in_the_perfect_film": "In at 2.12 Å (6 O), In at 2.12 Å (6 O), In at 2.13 Å (6 O)", "moved_from_there_Å": 0.12, "in_the_perfect_film_in_r²SCAN": {"C_Q_MHz": 2.62, "η": 0.44}, "C_Q_MHz": {"r²SCAN": -4.96, "LAK": -5.11, "HSE06": -5.02}, "η": {"r²SCAN": 0.16, "LAK": 0.15, "HSE06": 0.16}}, {"nucleus": "¹¹⁵In of atom 10", "is": "a metal with a share of the trapped electrons", "neighbours": "O at 2.13, 2.16 and 2.19 Å; nearest metal In at 3.18 Å", "from_the_defect_Å": 2.95, "in_the_perfect_film": "O at 2.05, 2.09, 2.13, 2.19 and 2.44 Å; nearest metal In at 3.25 Å", "moved_from_there_Å": 0.37, "s_electrons_gained_in_r²SCAN": 0.15, "in_the_perfect_film_in_r²SCAN": {"C_Q_MHz": 151, "η": 0.14}, "C_Q_MHz": {"r²SCAN": 171, "LAK": 181, "HSE06": 185}, "η": {"r²SCAN": 0.6, "LAK": 0.77, "HSE06": 0.69}}], "other_atoms_within_4_Å": {"columns": "the atom (and its neighbours), its distance from the defect in Å, C_Q in MHz in the perfect film in r²SCAN, the same here in r²SCAN, LAK and HSE06, and η here in r²SCAN", "rows": ["O 159 (In3) 1.78 3.71 2.68 2.38 2.91 0.52", "In 25 (6 O) 2.87 164 211 210 221 0.53", "In 63 (6 O) 2.90 182 221 220 233 0.91", "In 53 (6 O) 2.90 235 -194 -193 -202 0.34", "In 34 (5 O) 3.00 250 205 201 217 0.82", "O 104 (In4) 3.01 2.60 2.89 2.67 3.03 0.36", "O 88 (In3) 3.13 6.00 5.46 5.02 5.70 0.72", "In 66 (5 O) 3.20 152 -139 -137 -146 0.55", "O 139 (In4) 3.35 2.62 2.46 2.37 -2.59 0.97", "O 163 (In4) 3.48 -2.18 -1.93 -1.79 -2.05 0.76", "O 119 (In4) 3.53 -1.96 -1.97 -1.81 -2.13 0.70", "O 86 (In4) 3.58 2.05 1.87 1.77 1.96 0.28", "O 173 (In4) 3.66 -2.74 -3.39 -3.15 -3.60 0.74", "In 48 (5 O) 3.67 69 120 118 125 0.25", "O 90 (In4) 3.69 -3.15 -2.83 -2.63 -2.98 0.52", "O 145 (In3) 3.72 6.11 5.84 5.47 6.08 0.28", "O 76 (In3) 3.79 4.81 -4.79 -4.50 -5.09 0.89", "O 103 (In4) 3.80 -2.10 -2.22 -2.12 -2.35 0.84", "O 82 (In4) 3.80 0.89 1.15 1.02 1.27 0.45", "O 112 (In4) 3.87 1.88 1.40 1.30 1.60 0.75", "In 42 (6 O) 3.89 190 -271 -272 -290 0.90"]}, "run_times": ["r²SCAN ground state, with core levels and field gradients, in VASP, 2 runs (180 to 181 atoms): 721 to 767 s each on 16 vCPUs (AMD EPYC).", "LAK ground state, with core levels and field gradients, in VASP (181 atoms): 644 s on 16 vCPUs (Intel Xeon).", "HSE06 ground state, with core levels and field gradients, in VASP (181 atoms): 3,076 s on 16 vCPUs (AMD EPYC)."]}